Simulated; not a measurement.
{"formula": "K3Nd3PaS8", "space_group": "R-3m", "property": "magnetic ground state among collinear orders", "method": {"name": "r²SCAN+rVV10", "program": "our DFT code", "known_error": "On compounds of Ce, Yb and the actinides in our tests, it told rightly whether a magnet has a net moment or is an antiferromagnet in 29 of 41, and gave moments to 30 of 43 that have no magnetic order. Its competing phases and elements may have used any of our builds. Put on one zero, their energies agreed within 0.13 meV per atom in nine of ten, but about one magnetic run in fifty ended in another state."}, "notes": ["The moments are spins alone, and a site's is that within a sphere whose radius is about 0.4 of its atom's shortest bond.", "The values with spin–orbit coupling rest on a further run, with no atom moved and the spins started along c. All the others leave it out. That run, and the one without it on the same k-points, are VASP's in r²SCAN, since our DFT code can't add it with our PAW files that hold 4f electrons in the core. VASP's hold them there too.", "Few compounds of Pa have been made, so a missing competing phase is likelier than usual.", "Nd is calculated as trivalent, with its 4f electrons held in the core, so their moment and levels are left out. Its PAW file is pslibrary's, regenerated with an added f projector that was set by agreement with VASP.", "A partly filled 5f shell has several states in r²SCAN, and a calculation can end in one that is up to 0.1 eV per atom above the lowest, with another gap and another ranking of the magnetic orders.", "The moments on protactinium are the spins alone, without the orbital moment, which opposes the spin and is usually as large or larger. The real moments on protactinium, and their order, may be quite different, or they may vanish.", "r²SCAN puts the filled 5f levels of protactinium too high and the empty ones too low, so the real gap may be much wider than r²SCAN's.", "The ground state's values with spin–orbit coupling are our DFT code's without it, plus the changes that VASP finds in r²SCAN, since our DFT code can't add it with our PAW files that hold 4f electrons in the core."], "caution": "Some of these results are doubtful; see the notes after them.", "values": {"magnetic_order_without_4f_moments": "ferromagnetic", "kind_of_order_is_decided_in_this_method": false, "net_moment_without_4f_moments_μB_per_formula_unit": 1.0, "magnetisation_without_4f_moments_T": 0.027, "site_moments_without_4f_moments_μB": {"Pa": 0.9}, "with_spin_orbit": {"sizes_of_spin_moments_without_4f_moments_μB": {"Pa": 0.86}, "net_spin_moment_without_4f_moments_μB_per_formula_unit": 0.95}, "without_it_on_the_same_k_points": {"sizes_of_spin_moments_without_4f_moments_μB": {"Pa": 0.91}, "net_spin_moment_without_4f_moments_μB_per_formula_unit": 1.0}, "list_of_orders": [{"order": "spins opposed in 2/3 of the Pa–Pa pairs at 8.29 Å and 1/3 at 8.77 Å", "energy_meV_per_magnetic_atom": -0.2}, {"order": "spins opposed in 2/3 of the Pa–Pa pairs at 8.29 Å and 2/3 at 8.77 Å", "energy_meV_per_magnetic_atom": -0.2}, {"order": "parallel spins", "energy_meV_per_magnetic_atom": 0}, {"order": "spins opposed in none of the Pa–Pa pairs at 8.29 Å and all at 8.77 Å", "energy_meV_per_magnetic_atom": 0.0}]}, "structure": {"cell": {"a": 8.29, "c": 22.039}, "sites": [["K", "9d", 0.5, 0, 0.5], ["Nd", "9e", 0.5, 0, 0], ["Pa", "3a", 0, 0, 0], ["S", "6c", 0, 0, 0.2635], ["S", "18h", 0.1609, 0.8391, 0.0675]], "relaxed_in": "r²SCAN+rVV10", "starting_structure": "a calculated one from the Alexandria database"}, "ground_state": {"method": "r²SCAN+rVV10", "program": "our DFT code", "energy_above_hull_meV_per_atom": 26}, "notes_on_the_results": {"notes": ["By their coarse meshes of k-points, the list's energies can be several meV off.", "The magnetic order is undecided, since the lowest states are too close to rank with confidence. One of them has opposed spins and no net moment, and the values are for another. The spins lie 8.3 Å or more apart and hardly couple, so they would be paramagnetic at all but the lowest temperatures.", "No state is clearly lower than this one, of those found from five collinear starts. The list's distances and energies, per Pa, are from rougher runs with fewer k-points, on the structure relaxed from parallel spins. With the full k-points, and relaxed only where that promised a gain, the best other state lies 0.2 meV per Pa lower. That is so slight that parallel spins are shown by convention. The gap depends on the order: in r²SCAN+rVV10 and on the same k-points, another state, with opposed spins and no net moment, has a gap that is 0.06 eV wider. The list leaves out the state without moments, which lies at +436.", "The ground state's band edges weren't searched for again with spin–orbit coupling, so its gap with that may be too wide."]}}